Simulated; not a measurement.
{"formula": "MnPd2Zn", "space_group": "P4/mmm", "property": "magnetocrystalline anisotropy and orbital moments", "method": {"name": "r²SCAN with spin–orbit coupling, in the projected form, by second variation, summed by tetrahedra", "program": "dft", "known_error": "On 20 ferromagnetic metals in our tests, given their measured structures and orders, it had the measured easy direction for 16 and the anisotropy constant within a factor of two for 10, but another order can reverse its sign. r²SCAN has no unique form for spins that can tilt. On 60 random magnets with small cells, in the DFT code but with smearing, older PAW data and coarser k-meshes, the spin–orbit part in its multicollinear form, which we trust less, differed from the projected form's by a median of 21%, and had the other sign for 6. In the projected form, second variation came within 10% of self-consistent runs for 56 of the 58 of those that had both."}, "notes": ["The anisotropy is for 0 K, and includes the dipolar energy. We haven't tested the orbital moments against measurements.", "The remaining notes are on the crystal's structure and ground state.", "r²SCAN can give a metal moments that are too large, or that the real one lacks, and can choose the wrong order."], "values": {"anisotropy_constant_MJ_per_m3": -0.35, "anisotropy_energy_meV_per_magnetic_atom": -0.13, "easy_plane_at_right_angles_to": "c", "direction_is_clear_of_the_k_point_error": true, "field_that_turns_it_out_of_the_plane_T": 0.92, "spin_magnetisation_T": 0.95, "orbital_moments_μB": {"spins along c": {"Mn": 0.012, "Pd": 0.017}, "spins along a": {"Mn": 0.01, "Pd": 0.017}}}, "structure": {"cell": {"a": 4.083, "c": 3.475}, "sites": [["Mn", "1a", 0, 0, 0], ["Pd", "2e", 0, 0.5, 0.5], ["Zn", "1c", 0.5, 0.5, 0]], "relaxed_in": "r²SCAN", "starting_structure": "a calculated one from the Alexandria database"}, "ground_state": {"method": "r²SCAN", "program": "dft", "energy_above_hull_meV_per_atom": 30, "magnetic_order": "ferromagnetic"}, "notes_on_the_results": {"notes": ["Spin–orbit coupling is added to the collinear state by second variation. In r²SCAN the spin moments within atomic spheres are Mn 4.19, Pd 0.22 μB.", "The spins lie in the plane at right angles to c. Along c they cost 0.126 meV per magnetic atom more, so K = −0.348 MJ/m³, to within about 0.023 from the k-points and how they are summed.", "In meV per magnetic atom, the energy along a less that along c is made of −0.158 from spin–orbit coupling in second variation with smearing, −0.004 from removing the smearing and +0.037 from the dipolar fields between the atoms (without a sample's shape). Half the change in each element's spin–orbit energy is Mn −0.077, Pd −0.071, Zn −0.007. That splits what two elements cause together equally between them, and would add up to the first part if second order were exact.", "Orbital moments are means over a site's atoms, projected on orthogonalised (Löwdin) atomic orbitals, in second variation, and positive where parallel to the atom's spin.", "As a magnet it has no easy axis, and so no magnetic hardness.", "The dipolar part is summed over the spin density of the run without spin–orbit coupling. It leaves out each atom's field on itself, taking an atom to be all the points that lie nearest to it. With touching spheres as the atoms, it would be +0.036 meV per magnetic atom, in place of +0.037.", "In its projected form, r²SCAN sees the spin density only along the direction that is being tested, so a tilt of the spins away from that direction has no exchange field.", "The finest k-mesh has 5,488 points. The directions' energies are summed on it by tetrahedra, which have no smearing but converge more slowly with the k-mesh. The density, the spin and orbital moments and the elements' shares have a Gaussian smearing of 0.1 eV. The PAW data and the cutoff, of 528 eV, are the defaults of the DFT code.", "The remaining notes are on the crystal's structure and ground state.", "Another structure of this formula, one from the Materials Project in space group I4/mmm, lies 25 meV per atom below the crystal."]}, "run_times": {"this_property": ["r²SCAN single point (4 atoms, 686 k-points, spin-polarised): 24 s on 4 vCPUs (Intel Xeon).", "NumPy and SciPy, dipolar sum over the spin density: 2 s on 4 vCPUs (Intel Xeon).", "r²SCAN single point with force-theorem magnetic anisotropy, continued from the converged state (4 atoms, 686 k-points, 5,488-point k-mesh for the non-self-consistent bands, spin-polarised): 3.0 min on 4 vCPUs (Intel Xeon).", "Together these used 14 vCPU-minutes."]}}